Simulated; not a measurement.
{"formula": "FeNi6Zn2", "space_group": "P-62m", "property": "relaxed structure and formation energy", "method": {"name": "r²SCAN", "program": "dft", "known_error": "On magnetic metals in our tests, it missed measured formation enthalpies by 0.08 eV per atom and volumes by 2% on average. Its competing phases and elements may have used any of our builds. Put on one zero, their energies agreed within 0.13 meV per atom in nine of ten, but about one magnetic run in fifty ended in another state."}, "notes": ["A learned potential took the relaxation's first steps, and DFT finished it. No distortion of lower symmetry was looked for, except any that an order of spins or orbitals brings, so the crystal may be unstable against one.", "The hull is built from a list of measured and predicted phases of these elements, in the same method. Most of those were relaxed by a learned potential and then loosely by DFT, which in a few left the potential's cell as it was.", "In our tests the cohesive energies of 22 transition metals missed by 0.4 eV per atom on average, and a compound carries its elements' errors in proportion.", "The states at the Fermi level are averaged over about 0.1 eV.", "A label such as Ni1 counts that element's sites, in the structure's order.", "The formation energy is relative to ferromagnetic bcc Fe, ferromagnetic fcc Ni and hcp Zn.", "Our list of phases has no other structure of this formula, so none was compared.", "r²SCAN puts the magnetic metals Cr, Fe and Co too low in energy beside many of their compounds, so one that has been made can seem unstable, most of all where that element is among its competing phases. In our tests, the formation energies of CoSb, Co₂P, Zr₂Co, HfCo₂, FeGe, FeSi and Cr₃Si lay about 0.1 to 0.2 eV per atom above measured ones, but those of Pt's alloys with Cr or Fe (CrPt₃, FePt, FePt₃ and Fe₃Pt) lay about as far below.", "r²SCAN can give a metal moments that are too large, or that the real one lacks, and can choose the wrong order."], "values": {"formation_energy_eV_per_atom": -0.053, "energy_above_hull_meV_per_atom": 121, "cohesive_energy_eV_per_atom": 4.0, "band_gap_eV": 0.0, "states_at_fermi_level_per_eV_per_atom": 0.65, "unenhanced_sommerfeld_coefficient_mJ_per_K2_per_mol_of_atoms": 1.53, "density_g_per_cm3": 8.87, "volume_Å3_per_atom": 11.21, "magnetic_order": "ferromagnetic", "kind_of_order_is_decided_in_this_method": true, "net_moment_μB_per_formula_unit": 5.46, "dimensions_of_bonding": 3, "is_polar": false, "nearest_neighbours_Å": {"Fe–Ni": 2.4, "Ni–Zn": 2.4}, "neighbours": {"Fe": "9 Ni (6 at 2.40 and 3 at 2.43 Å) and 2 Fe at 2.50 Å", "Ni1": "1 Fe at 2.43 Å, 8 Ni (2 at 2.50, 4 at 2.58 and 2 at 2.67 Å) and 4 Zn at 2.53 Å", "Ni2": "2 Fe at 2.40 Å, 2 Zn at 2.40 Å and 8 Ni (2 at 2.50, 4 at 2.58 and 2 at 2.67 Å) [anticuboctahedron]", "Zn": "9 Ni (3 at 2.40 and 6 at 2.53 Å) and 2 Zn at 2.50 Å"}, "lowest_mixture_of_other_formulas": [{"formula": "Fe2Ni9Zn", "space_group": "P4/mmm", "share_of_atoms": 0.667, "formation_energy_eV_per_atom": -0.133, "structure_is_from": "Alexandria"}, {"formula": "NiZn", "space_group": "P4/mmm", "share_of_atoms": 0.333, "formation_energy_eV_per_atom": -0.254, "structure_is_from": "the Materials Project"}], "energy_above_that_mixture_meV_per_atom": 121}, "structure": {"cell": {"a": 6.831, "c": 2.495}, "sites": [["Fe", "1a", 0, 0, 0], ["Ni", "3f", 0.3555, 0, 0], ["Ni", "3g", 0.7003, 0, 0.5], ["Zn", "2d", "1/3", "2/3", 0.5]], "relaxed_in": "r²SCAN", "before_relaxation": {"source": "a calculated one from the Alexandria database", "space_group": "P-62m", "cell": {"a": 6.918, "c": 2.518}, "sites": [["Fe", "1a", 0, 0, 0], ["Ni", "3f", 0.3543, 0, 0], ["Ni", "3g", 0.7004, 0, 0.5], ["Zn", "2d", "1/3", "2/3", 0.5]]}}, "run_times": {"relaxation_and_ground_state": ["The learned potential PET-OMat, first guess at the structure, which DFT may not use (9 atoms): 10 s on 4 vCPUs (AMD EPYC).", "r²SCAN single point, 7 runs (9 atoms): from 10 s (576 k-points, light settings) to 56 s (1,280 k-points, spin-polarised) on 4 vCPUs (AMD EPYC), summing to 3.0 min.", "r²SCAN single point, 8 runs (spin-polarised): from 16 s (18 atoms, 288 k-points, light settings) to 2.7 min (36 atoms, 320 k-points) on 16 vCPUs (AMD EPYC), summing to 8.2 min.", "r²SCAN relaxation, 4 runs (spin-polarised): from 17 s (9 atoms, 540 k-points, 5 steps) to 3.6 min (36 atoms, 320 k-points, 5 steps) on 16 vCPUs (AMD EPYC), summing to 5.2 min.", "r²SCAN single point with band energies (9 atoms, 1,280 k-points, bands at 204 k-points, spin-polarised): 27 s on 16 vCPUs (AMD EPYC).", "Together these used 3.9 vCPU-hours."]}}